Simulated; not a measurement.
{"formula": "BaMn2P2", "space_group": "I4/mmm", "property": "relaxed structure and ground state", "method": {"name": "r²SCAN", "program": "VASP 6.6.1", "in_general": "The crystal is relaxed with density functional theory in VASP, a plane-wave PAW code, using r²SCAN, a meta-GGA functional, with spin. DFT starts from a learned potential's guess (PET-MAD or PET-OMat) where that lies near the starting structure, and from the starting structure too where the guess goes far. A few collinear magnetic orders are tried wherever a moment survives, and the relaxation keeps the starting symmetry unless such an order lowers it. All this is at 0 K, for perfectly ordered crystals, without zero-point energy, spin–orbit coupling, a Hubbard U or long-range dispersion forces. VASP gives the energies, forces and stresses, and our own optimiser moves the atoms and the cell, with the stress corrected for the finite cutoff."}, "values": {"volume_Å3_per_atom": 21.33, "density_g_per_cm3": 4.81, "formation_energy_eV_per_atom": -1.049, "cohesive_energy_eV_per_atom": 4.11, "band_gap_eV": 0.47, "least_direct_gap_eV": 0.61, "magnetic_order": "antiferromagnetic", "net_spin_moment_μB_per_formula_unit": 0.0, "largest_atomic_spin_moment_μB": 3.71}, "structure": {"cell": {"a": 4.038, "c": 13.079}, "sites": [["Ba", "2a", 0, 0, 0], ["Mn", "4d", 0, 0.5, 0.25], ["P", "4e", 0, 0, 0.3545]], "relaxed_in": "r²SCAN", "starting_structure": "a measured one from the Crystallography Open Database", "before_relaxation": {"space_group": "I4/mmm", "cell": {"a": 4.037, "c": 13.061}, "sites": [["Ba", "2a", 0, 0, 0], ["Mn", "4d", 0, 0.5, 0.25], ["P", "4e", 0, 0, 0.357]]}}, "measured": ["The calculation began from the structure of COD 7221162 (Zeitschrift fuer Naturforschung, Teil B. Anorganische Chemie, Organische Chemie (33,1978-41,1986) 35 141 1980)."], "notes_on_the_results": {"notes": ["Relaxed BaMn₂P₂: space group I4/mmm, 5 atoms in the primitive cell, 21.33 Å³ per atom, 4.81 g/cm³", "Neighbours: Ba has 8 P at 3.43 Å [BaP₈ cube]. Mn has 4 P at 2.44 Å and 4 Mn at 2.86 Å [MnP₄ tetrahedron]. P has 4 Mn at 2.44 Å and 4 Ba at 3.43 Å. The shortest Ba–Mn distance is 3.84 Å.", "Formation energy: −1.049 eV per atom, from bcc Ba (space group Im-3m), antiferromagnetic δ-Mn (space group Im-3m, lower in r²SCAN than its usual form) and black P (space group Cmce; measured enthalpies usually start from red P or else from white P, which lies higher).", "Magnetism: antiferromagnetic, with no net moment. Spins are opposed in all of the Mn–Mn pairs at 2.86 Å and in none at 4.04 Å. The spins form alternating (101) layers, 1.9 Å apart. The moments within atomic spheres, whose radii are about 0.4 of each atom's shortest bond and so grow with it, are Mn ±3.71 μB.", "This is the lowest state found from 23 collinear starts. On one structure close to the final one, rougher runs with fewer k-points give the states these energies in meV per Mn, by the share of Mn–Mn pairs that are opposed: this order (all at 2.86 Å and all at 6.54 Å), −524; all at 2.86 Å and none at 6.54 Å, −503; half at 2.86 Å and none at 6.54 Å, −392; half at 2.86 Å and half at 6.54 Å, −315; parallel, 0. With each relaxed and with the full k-points, this state lies 506 meV per Mn below parallel spins. The list leaves out further states, from −15.0 up. In the list, the states at −392, −315 and 0 are metals.", "Band gap (r²SCAN): 0.47 eV, indirect, from a point near k = (0.04, 0.04, 0) to a point near k = (0, 0, 0.6). The least direct gap is 0.61 eV, at a point near k = (0, 0, 0.6). Here k is in the reciprocal axes of the conventional cell."]}, "run_times": {"this_calculation": ["The learned potential PET-OMat, first guess at the structure, which DFT may not use (5 atoms): 7 s on 4 vCPUs (AMD EPYC).", "VASP, r²SCAN single point, 28 runs: from 54 s (5 atoms, 243 k-points, light settings) to 26 min (20 atoms, 72 k-points, spin-polarised, light settings) on 4 vCPUs, summing to 2.6 h.", "VASP, r²SCAN single point, 6 runs (spin-polarised): from 4.0 min (10 atoms, 144 k-points, light settings) to 15 min (20 atoms, 108 k-points, light settings) on 16 vCPUs, summing to 62 min.", "The learned potential PET-OMat, finite-difference Hessian to precondition DFT's relaxation, 12 runs: from 8 s to 11 s (both of those: 5 atoms) on 4 vCPUs (AMD EPYC), summing to 1.9 min.", "VASP, r²SCAN relaxation, 10 runs (spin-polarised): from 4.1 min (5 atoms, 512 k-points, 3 steps) to 56 min (20 atoms, 64 k-points, 6 steps) on 16 vCPUs, summing to 2.6 h.", "VASP, r²SCAN relaxation, 2 runs (5 atoms, 100 k-points, spin-polarised): 6.0 min (3 steps) and 6.4 min (5 steps) on 4 vCPUs (AMD EPYC).", "VASP, r²SCAN single point with band energies (5 atoms, 243 k-points, bands at 145 k-points, spin-polarised): 3.9 min on 16 vCPUs (AMD EPYC).", "Together these used 71 vCPU-hours."]}}